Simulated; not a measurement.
{"formula": "NbRuSn", "space_group": "P-62m", "property": "plasma frequency and Fermi velocity", "method": {"name": "r²SCAN", "program": "The DFT code and BoltzTraP2 26.3.1", "known_error": "In our tests on 28 metals, its plasma frequencies missed the measured ones by 13% in the median and were mostly too high, most of all in the magnets Fe and FeSn, at 1.7 and 2.6 times the measured."}, "notes": ["BoltzTraP2 interpolated the bands from 132 irreducible k-points. The sums over the Fermi surface are at 300 K, without spin–orbit coupling. The plasma frequency is Drude's, unscreened. All electrons are taken to have one mean free path λ, which isn't calculated. Correlations that make electrons heavier are left out."], "values": {"plasma_frequency_eV": 2.68, "rms_fermi_velocity_1e5_m_per_s": 3.47, "resistivity_times_mean_free_path_1e-16_ohm_m2": 24.7, "lowest_plasma_frequency_eV": 1.96, "highest_plasma_frequency_eV": 3.72, "resistivity_times_mean_free_path_along_best_axis_1e-16_ohm_m2": 13.0, "resistivity_times_mean_free_path_along_worst_axis_1e-16_ohm_m2": 44.8}, "structure": {"cell": {"a": 7.621, "c": 3.084}, "sites": [["Nb", "3f", 0.3722, 0, 0], ["Ru", "1a", 0, 0, 0], ["Ru", "2d", "1/3", "2/3", 0.5], ["Sn", "3g", 0.708, 0, 0.5]], "relaxed_in": "r²SCAN", "starting_structure": "a calculated one from the Alexandria database"}, "ground_state": {"method": "r²SCAN", "program": "dft", "energy_above_hull_meV_per_atom": 101, "magnetic_order": "none"}, "notes_on_the_results": {"notes": ["The plasma frequency is 1.96 eV in the ab plane and 3.72 along c, with a root mean square of 2.68. On their own k-mesh, these sums have 0.39 states per eV and atom at the Fermi level.", "The resistivity times λ is 44.8 × 10⁻¹⁶ Ω m² in the ab plane and 13.0 along c, with a harmonic mean of 24.7."]}, "run_times": {"this_property": ["r²SCAN single point with band energies, 2 runs (9 atoms, 325 k-points): 19 s (bands at 56 k-points) and 29 s (bands at 132 k-points) on 4 vCPUs (AMD EPYC).", "r²SCAN single point with band energies (9 atoms, 325 k-points, bands at 320 k-points): 24 s on 16 vCPUs (Intel Xeon).", "BoltzTraP2, band interpolation and Boltzmann transport, 2 runs (9 atoms, 6 bands): 4 s (56 irreducible k-points) and 4 s (132 irreducible k-points) on 4 vCPUs (AMD EPYC).", "Together these used 10 vCPU-minutes."]}}